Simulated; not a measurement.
{"material": "PbHfO₃/Ca₀.₅Pb₀.₅Zr₀.₇₅Hf₀.₂₅O₃ on PrScO₃(001)", "family": "junctions of perovskite oxides", "design": {"substrate": "PrScO3", "face": "001", "first": "PbHfO3", "second": "Ca0.5Pb0.5Zr0.75Hf0.25O3"}, "junction": "PbHfO₃/Ca₀.₅Pb₀.₅Zr₀.₇₅Hf₀.₂₅O₃ on PrScO₃(001)", "structure": "perovskite", "substrate": "PrScO₃", "face": "(001)", "method": {"program": "dft", "version": "0.2.0 for most permittivities and relaxations of superlattices", "settings": "PAW at 520 eV. Each layer is relaxed in r²SCAN as a strained bulk crystal. Its band edges are those of a dielectric-dependent hybrid, which is PBE0 with its share of exact exchange set once to the inverse of the layer's electronic permittivity in r²SCAN. r²SCAN adds the shifts from a finer k-mesh and from spin–orbit coupling. The potentials at the atoms of an r²SCAN superlattice line up the two layers, whose middles are held while the interfaces relax, and the barriers are the mean of its two interfaces'."}, "check_against_measurements": {"summary": "The barrier for holes was compared with five measured junctions (Schafranek et al., 2011; Treske et al., 2015; Baniecki et al., 2017; Kim et al., 2019; Hoffmann et al., 2026), which are too few for a verdict. Two of the five are photoemission values that their authors think 0.3 and 0.4 eV too small, and two more junctions were left out since laboratories disagree. Its mean error was 0.58 eV in a value, more than the measured values' mean size of 0.34 eV, and 0.43 eV in a change between two junctions, which beats predicting no change (0.73 eV) only through one of the five. Two barriers calculated as 1.1 eV were measured as 0.16 and 0.30 eV, and one calculated as −0.54 eV as 0.15 eV. HSE06, which hadn't been chosen beforehand, did better on the same five, with 0.37 eV in a value and 0.16 eV in a change. The barrier for electrons did worse than predicting no change, with a mean error of 1.2 eV on six junctions, whose values were derived from valence offsets and gaps, or from tunnelling fits that their authors call underestimates (Kim et al., 2017 and 2019; Cho et al., 2021). Alloys and the gaps are unchecked.", "properties": {"barrier for holes": {"bar": "missed, with too few cases, an error in a change of 0.43 eV, against a bar of 0.35 and 0.73 for predicting no change, and an error in a value of 0.58 eV, against a bar of 0.17", "least_change_taken_as_resolved": "0.75 eV"}}, "failed": {"barrier for electrons": "an error in a change of 0.83 eV, against a bar of 0.13 and 0.27 for predicting no change"}}, "warnings": "An alloy is one small ordered cell, the interfaces are undoped, and the atoms don't vibrate. Whether a layer could be grown, or would relax its strain, separate or take another structure, is untested. Each bulk layer keeps a centre of inversion, so a ferroelectric is calculated unpolarised. The superlattice's free planes can polarise. In five junctions with a titanate, barring their moves in the plane changed the r²SCAN line-up by up to 0.05 eV. Relaxed in the DFT code's r²SCAN, eleven alloys' lattice constants lay from 0.1% below to 0.8% above the interpolated ones, so an alloy's strains can be out by that much. Two B cations in equal amounts are in rock-salt order, whose gap may be far from a random alloy's. The layers share an AO plane at one interface and a BO₂ plane at the other, and the barriers are the mean of the two. Those planes leave no charge even where the cations' valences differ, so any electron gas is left out.", "definitions": "The barrier for electrons is the second layer's conduction edge less the first's, and that for holes is the first's valence edge less the second's. Of the four methods, the last is the result, and the only one that the check against measurements speaks of. The substrate only sets the lattice in the plane. Strain is positive under tension, against a lattice that in an alloy is interpolated linearly between calculated ones.", "barriers_from_the_first_layer_into_the_second_eV": {"r²SCAN": {"electrons": 0.654, "holes": -0.329}, "HSE06": {"electrons": 0.852, "holes": -0.334}, "dielectric-dependent hybrid": {"electrons": 0.903, "holes": -0.21}, "that hybrid with spin–orbit coupling": {"electrons": 1.222, "holes": -0.224}}, "calculated_alignment": "staggered (type II)", "layers": [{"material": "PbHfO₃", "is_an_ordered_model_of_an_alloy": false, "strains_along_the_cell_vectors_in_the_plane_percent": [-1.82, -1.82], "principal_strains_in_the_plane_percent": [-1.82, -1.82], "strain_along_the_growth_percent": 1.6, "mean_bonds_A": {"Hf–O": 2.079}, "mean_B_O_B_angles_degrees": {"in the plane": 156.3, "across the plane": 162.6}, "electronic_permittivity_r2scan": 5.79, "share_of_exact_exchange": 0.173, "orbitals_of_the_edges_r2scan": {"valence": {"O 2p": 0.755, "Pb 6s": 0.237}, "conduction": {"O 2s": 0.151, "O 2p": 0.083, "Hf 5s": 0.01, "Hf 6s": 0.006, "Hf 5d": 0.049, "Pb 6p": 0.699}}, "gap_eV": {"r²SCAN": 3.073, "HSE06": 3.633, "dielectric-dependent hybrid": 3.789, "that hybrid with spin–orbit coupling": 3.424}, "structure_before_relaxing_A": {"symbols": ["O", "O", "O", "O", "O", "O", "O", "O", "O", "O", "O", "O", "Hf", "Hf", "Hf", "Hf", "Pb", "Pb", "Pb", "Pb"], "cell": [[5.708, 0.0, 0.0], [0.0, 5.708, 0.0], [0.0, 0.0, 8.313274]], "positions": [[1.2843, 1.5697, -0.207838], [4.1383, 1.2843, 0.207838], [1.5697, 4.4237, -0.207838], [4.4237, 4.1383, 0.207838], [0.285392, 0.0, 2.078319], [2.568608, 2.854, 2.078319], [1.2843, 1.5697, 4.364475], [4.1383, 1.2843, 3.948799], [1.5697, 4.4237, 4.364475], [4.4237, 4.1383, 3.948799], [-0.285392, 0.0, 6.234956], [3.139392, 2.854, 6.234956], [0.0, 0.0, 0.0], [2.854, 2.854, 0.0], [0.0, 0.0, 4.156637], [2.854, 2.854, 4.156637], [2.854, 0.0, 2.078319], [0.0, 2.854, 2.078319], [2.854, 0.0, 6.234956], [0.0, 2.854, 6.234956]]}, "structure_after_relaxing_A": {"symbols": ["O", "O", "O", "O", "O", "O", "O", "O", "O", "O", "O", "O", "Hf", "Hf", "Hf", "Hf", "Pb", "Pb", "Pb", "Pb"], "cell": [[5.708, 0.0, 0.0], [0.0, 5.708, 0.0], [0.0, 0.0, 8.353467]], "positions": [[1.172421, 1.680335, 8.130644], [4.026421, 1.173665, 0.222823], [1.681579, 4.534335, 8.130644], [4.535579, 4.027665, 0.222823], [0.316611, 0.039615, 2.088367], [2.537389, 2.893615, 2.088367], [1.172421, 1.680335, 4.399557], [4.026421, 1.173665, 3.95391], [1.681579, 4.534335, 4.399557], [4.535579, 4.027665, 3.95391], [5.391389, -0.039615, 6.2651], [3.170611, 2.814385, 6.2651], [0.0, 0.0, -0.0], [2.854, 2.854, -0.0], [0.0, 0.0, 4.176734], [2.854, 2.854, 4.176734], [2.844418, -0.08499, 2.088367], [0.009582, 2.76901, 2.088367], [2.863582, 0.08499, 6.2651], [-0.009582, 2.93899, 6.2651]]}}, {"material": "Ca₀.₅Pb₀.₅Zr₀.₇₅Hf₀.₂₅O₃", "is_an_ordered_model_of_an_alloy": true, "strains_along_the_cell_vectors_in_the_plane_percent": [-0.75, -0.75], "principal_strains_in_the_plane_percent": [-0.75, -0.75], "strain_along_the_growth_percent": 0.62, "mean_bonds_A": {"Zr–O": 2.099, "Hf–O": 2.081}, "mean_B_O_B_angles_degrees": {"in the plane": 150.7, "across the plane": 151.6}, "electronic_permittivity_r2scan": 4.99, "share_of_exact_exchange": 0.2, "orbitals_of_the_edges_r2scan": {"valence": {"O 2p": 0.74, "Pb 6s": 0.25, "Pb 6p": 0.006}, "conduction": {"O 2s": 0.005, "O 2p": 0.015, "Zr 4d": 0.812, "Hf 5d": 0.126, "Pb 6p": 0.038}}, "gap_eV": {"r²SCAN": 3.398, "HSE06": 4.152, "dielectric-dependent hybrid": 4.481, "that hybrid with spin–orbit coupling": 4.422}, "structure_before_relaxing_A": {"symbols": ["O", "O", "O", "O", "O", "O", "O", "O", "O", "O", "O", "O", "Zr", "Zr", "Zr", "Hf", "Ca", "Pb", "Ca", "Pb"], "cell": [[5.708, 0.0, 0.0], [0.0, 5.708, 0.0], [0.0, 0.0, 8.169706]], "positions": [[1.2843, 1.5697, -0.204246], [4.1383, 1.2843, 0.204246], [1.5697, 4.4237, -0.204246], [4.4237, 4.1383, 0.204246], [0.285395, 0.0, 2.042426], [2.568605, 2.854, 2.042426], [1.2843, 1.5697, 4.289099], [4.1383, 1.2843, 3.880607], [1.5697, 4.4237, 4.289099], [4.4237, 4.1383, 3.880607], [-0.285395, 0.0, 6.127279], [3.139395, 2.854, 6.127279], [0.0, 0.0, 0.0], [2.854, 2.854, 0.0], [0.0, 0.0, 4.084853], [2.854, 2.854, 4.084853], [2.854, 0.0, 2.042426], [0.0, 2.854, 2.042426], [2.854, 0.0, 6.127279], [0.0, 2.854, 6.127279]]}, "structure_after_relaxing_A": {"symbols": ["O", "O", "O", "O", "O", "O", "O", "O", "O", "O", "O", "O", "Zr", "Zr", "Zr", "Hf", "Ca", "Pb", "Ca", "Pb"], "cell": [[5.708, 0.0, 0.0], [-0.0, 5.708, 0.0], [0.005707, 0.006445, 8.183041]], "positions": [[1.192134, 1.673239, 7.837946], [3.980301, 1.131618, 0.412684], [1.733405, 4.582827, 7.770357], [4.521573, 4.041206, 0.345095], [0.549124, 0.009959, 2.046462], [2.430737, 3.093567, 2.055353], [1.213497, 1.656368, 4.436023], [3.989319, 1.152544, 3.687643], [1.724388, 4.561901, 4.495398], [4.500209, 4.058077, 3.747018], [5.164583, -0.003515, 6.136579], [3.28297, 2.620878, 6.127688], [-0.0, 0.0, 0.0], [2.854, 2.854, 0.0], [0.002853, 0.003222, 4.09152], [2.856853, 2.857222, 4.09152], [2.89572, -0.218123, 2.057789], [-0.044324, 2.723228, 2.049739], [2.817986, 0.224568, 6.125252], [0.050031, 2.991217, 6.133301]]}}], "superlattice": {"thicknesses_A": {"Ca₀.₅Pb₀.₅Zr₀.₇₅Hf₀.₂₅O₃": 22.5, "PbHfO₃": 27.1}, "atoms_held": [1, 3, 6, 8, 11, 14, 17, 20, 23, 26, 29, 31, 34, 36, 39, 42, 45, 48, 51, 53, 56, 59, 63, 66, 70, 73, 76, 79, 82, 85, 89, 92, 95, 98, 102, 105, 108, 111, 115, 118], "structure_before_relaxing_A": {"symbols": ["O", "O", "O", "O", "O", "O", "O", "O", "O", "O", "O", "O", "O", "O", "O", "O", "O", "O", "O", "O", "O", "O", "O", "O", "O", "O", "O", "O", "O", "O", "O", "O", "O", "Zr", "Zr", "Zr", "Zr", "Zr", "Zr", "Zr", "Zr", "Hf", "Hf", "Hf", "Ca", "Ca", "Ca", "Pb", "Pb", "Pb", "Ca", "Ca", "Pb", "Pb", "Pb", "O", "O", "O", "O", "O", "O", "O", "O", "O", "O", "O", "O", "O", "O", "O", "O", "O", "O", "O", "O", "O", "O", "O", "O", "O", "O", "O", "O", "O", "O", "O", "O", "O", "O", "O", "O", "O", "O", "O", "Hf", "Hf", "Hf", "Hf", "Hf", "Hf", "Hf", "Hf", "Hf", "Hf", "Hf", "Hf", "Hf", "Pb", "Pb", "Pb", "Pb", "Pb", "Pb", "Pb", "Pb", "Pb", "Pb", "Pb", "Pb", "Pb"], "cell": [[5.708, 0.0, 0.0], [-0.0, 5.708, 0.0], [0.015694, 0.017724, 49.65213]], "positions": [[1.202121, 1.684518, 49.307036], [1.192134, 1.673239, 7.837946], [1.197841, 1.679684, 16.020987], [3.986008, 1.138063, 8.595725], [3.991715, 1.144508, 16.778766], [1.743392, 4.594106, 49.239447], [1.733405, 4.582827, 7.770357], [1.739112, 4.589272, 15.953398], [4.52728, 4.047651, 8.528136], [4.532987, 4.054096, 16.711177], [0.549124, 0.009959, 2.046462], [0.554831, 0.016404, 10.229503], [0.560538, 0.022849, 18.412544], [2.430737, 3.093567, 2.055353], [2.436444, 3.100012, 10.238394], [2.442151, 3.106457, 18.421435], [1.213497, 1.656368, 4.436023], [1.219204, 1.662813, 12.619064], [1.224911, 1.669258, 20.802105], [3.989319, 1.152544, 3.687643], [3.995026, 1.158989, 11.870684], [4.000733, 1.165434, 20.053725], [1.724388, 4.561901, 4.495398], [1.730095, 4.568346, 12.678439], [1.735802, 4.574791, 20.86148], [4.500209, 4.058077, 3.747018], [4.505916, 4.064522, 11.930059], [4.511623, 4.070967, 20.1131], [5.164583, 5.704485, 6.136579], [5.17029, 5.71093, 14.31962], [3.28297, 2.620878, 6.127688], [3.288677, 2.627323, 14.310729], [3.294384, 2.633768, 22.49377], [0.0, 0.0, 0.0], [0.005707, 0.006445, 8.183041], [0.011414, 0.01289, 16.366082], [2.859707, 2.860445, 8.183041], [2.865414, 2.86689, 16.366082], [0.002853, 0.003222, 4.09152], [0.00856, 0.009667, 12.274561], [0.014267, 0.016112, 20.457602], [2.856853, 2.857222, 4.09152], [2.86256, 2.863667, 12.274561], [2.868267, 2.870112, 20.457602], [2.89572, 5.489877, 2.057789], [2.901427, 5.496322, 10.24083], [2.907134, 5.502767, 18.423871], [5.663676, 2.723228, 2.049739], [5.669383, 2.729673, 10.23278], [5.67509, 2.736118, 18.415821], [2.817986, 0.224568, 6.125252], [2.823693, 0.231013, 14.308293], [0.050031, 2.991217, 6.133301], [0.055738, 2.997662, 14.316342], [0.061445, 3.004107, 22.499383], [1.188115, 1.698059, 24.368906], [1.188115, 1.698059, 32.722373], [1.188115, 1.698059, 41.07584], [4.042115, 1.191389, 24.814552], [4.042115, 1.191389, 33.168019], [4.042115, 1.191389, 41.521486], [4.026421, 1.173665, 0.222823], [1.697273, 4.552059, 24.368906], [1.697273, 4.552059, 32.722373], [1.697273, 4.552059, 41.07584], [4.551273, 4.045389, 24.814552], [4.551273, 4.045389, 33.168019], [4.551273, 4.045389, 41.521486], [4.535579, 4.027665, 0.222823], [0.332305, 0.057339, 26.680096], [0.332305, 0.057339, 35.033563], [0.332305, 0.057339, 43.38703], [2.553083, 2.911339, 26.680096], [2.553083, 2.911339, 35.033563], [2.553083, 2.911339, 43.38703], [1.188115, 1.698059, 28.991286], [1.188115, 1.698059, 37.344753], [1.188115, 1.698059, 45.69822], [4.042115, 1.191389, 28.545639], [4.042115, 1.191389, 36.899106], [4.042115, 1.191389, 45.252573], [1.697273, 4.552059, 28.991286], [1.697273, 4.552059, 37.344753], [1.697273, 4.552059, 45.69822], [4.551273, 4.045389, 28.545639], [4.551273, 4.045389, 36.899106], [4.551273, 4.045389, 45.252573], [5.407083, 5.686109, 22.503362], [5.407083, 5.686109, 30.856829], [5.407083, 5.686109, 39.210296], [5.407083, 5.686109, 47.563763], [3.186305, 2.832109, 30.856829], [3.186305, 2.832109, 39.210296], [3.186305, 2.832109, 47.563763], [0.015694, 0.017724, 24.591729], [0.015694, 0.017724, 32.945196], [0.015694, 0.017724, 41.298663], [2.869694, 2.871724, 24.591729], [2.869694, 2.871724, 32.945196], [2.869694, 2.871724, 41.298663], [2.854, 2.854, -0.0], [0.015694, 0.017724, 28.768463], [0.015694, 0.017724, 37.12193], [0.015694, 0.017724, 45.475397], [2.869694, 2.871724, 28.768463], [2.869694, 2.871724, 37.12193], [2.869694, 2.871724, 45.475397], [2.860112, 5.640734, 26.680096], [2.860112, 5.640734, 35.033563], [2.860112, 5.640734, 43.38703], [0.025276, 2.786734, 26.680096], [0.025276, 2.786734, 35.033563], [0.025276, 2.786734, 43.38703], [2.879276, 0.102714, 22.503362], [2.879276, 0.102714, 30.856829], [2.879276, 0.102714, 39.210296], [2.879276, 0.102714, 47.563763], [5.714112, 2.956714, 30.856829], [5.714112, 2.956714, 39.210296], [5.714112, 2.956714, 47.563763]]}, "structure_after_relaxing_A": {"symbols": ["O", "O", "O", "O", "O", "O", "O", "O", "O", "O", "O", "O", "O", "O", "O", "O", "O", "O", "O", "O", "O", "O", "O", "O", "O", "O", "O", "O", "O", "O", "O", "O", "O", "Zr", "Zr", "Zr", "Zr", "Zr", "Zr", "Zr", "Zr", "Hf", "Hf", "Hf", "Ca", "Ca", "Ca", "Pb", "Pb", "Pb", "Ca", "Ca", "Pb", "Pb", "Pb", "O", "O", "O", "O", "O", "O", "O", "O", "O", "O", "O", "O", "O", "O", "O", "O", "O", "O", "O", "O", "O", "O", "O", "O", "O", "O", "O", "O", "O", "O", "O", "O", "O", "O", "O", "O", "O", "O", "O", "Hf", "Hf", "Hf", "Hf", "Hf", "Hf", "Hf", "Hf", "Hf", "Hf", "Hf", "Hf", "Hf", "Pb", "Pb", "Pb", "Pb", "Pb", "Pb", "Pb", "Pb", "Pb", "Pb", "Pb", "Pb", "Pb"], "cell": [[5.708, 0.0, 0.0], [0.0, 5.708, 0.0], [0.015694, 0.017724, 49.65213]], "positions": [[1.154553, 1.739259, 49.378917], [1.192134, 1.673239, 7.837946], [1.193317, 1.681326, 16.014057], [3.986008, 1.138063, 8.595725], [3.981928, 1.135397, 16.769414], [1.717954, 4.56654, 49.390829], [1.733405, 4.582827, 7.770357], [1.736225, 4.58756, 15.959249], [4.52728, 4.047651, 8.528136], [4.528948, 4.056378, 16.702746], [0.525971, 0.016082, 2.054079], [0.554831, 0.016404, 10.229503], [0.548758, 0.031172, 18.398448], [2.453843, 3.065595, 2.046915], [2.436444, 3.100012, 10.238394], [2.458807, 3.088484, 18.413603], [1.204821, 1.656296, 4.435288], [1.219204, 1.662813, 12.619064], [1.158527, 1.729363, 20.730167], [3.973291, 1.137387, 3.690315], [3.995026, 1.158989, 11.870684], [3.990309, 1.160747, 20.063455], [1.716571, 4.55547, 4.479138], [1.730095, 4.568346, 12.678439], [1.708192, 4.556275, 20.722932], [4.49639, 4.05389, 3.756176], [4.505916, 4.064522, 11.930059], [4.494211, 4.083782, 20.14067], [5.160728, 5.705911, 6.139454], [5.17029, 5.71093, 14.31962], [3.280304, 2.618024, 6.126071], [3.288677, 2.627323, 14.310729], [3.224674, 2.848999, 22.528943], [0.00895, 0.005435, 0.023641], [0.005707, 0.006445, 8.183041], [0.003346, 0.017292, 16.354062], [2.859707, 2.860445, 8.183041], [2.869019, 2.862385, 16.360005], [-0.011906, 0.006976, 4.100121], [0.00856, 0.009667, 12.274561], [0.024025, 0.019667, 20.424694], [2.858493, 2.849432, 4.09039], [2.86256, 2.863667, 12.274561], [2.861548, 2.840328, 20.448235], [2.879114, 5.469719, 2.047841], [2.901427, 5.496322, 10.24083], [2.897722, 5.4812, 18.412358], [5.679986, 2.749916, 2.026345], [5.669383, 2.729673, 10.23278], [5.693264, 2.757555, 18.427495], [2.812046, 0.220706, 6.117337], [2.823693, 0.231013, 14.308293], [0.050626, 2.991822, 6.130201], [0.055738, 2.997662, 14.316342], [0.036287, 2.980487, 22.569346], [1.200349, 1.693246, 24.383378], [1.188115, 1.698059, 32.722373], [1.189463, 1.698947, 41.077403], [4.060482, 1.210813, 24.870985], [4.042115, 1.191389, 33.168019], [4.044481, 1.193906, 41.525581], [3.975093, 1.144018, 0.386221], [1.684439, 4.537811, 24.365394], [1.697273, 4.552059, 32.722373], [1.698461, 4.552841, 41.073551], [4.541144, 4.062162, 24.859512], [4.551273, 4.045389, 33.168019], [4.550668, 4.047916, 41.521276], [4.486908, 4.06332, 0.301759], [0.344402, 0.046227, 26.699123], [0.332305, 0.057339, 35.033563], [0.341362, 0.046087, 43.385359], [2.547745, 2.917153, 26.696876], [2.553083, 2.911339, 35.033563], [2.552233, 2.923643, 43.388435], [1.192247, 1.696661, 29.006536], [1.188115, 1.698059, 37.344753], [1.19708, 1.698488, 45.701308], [4.047329, 1.196611, 28.550643], [4.042115, 1.191389, 36.899106], [4.05947, 1.210159, 45.223874], [1.694764, 4.549066, 29.010291], [1.697273, 4.552059, 37.344753], [1.690878, 4.544745, 45.721058], [4.547389, 4.051837, 28.555684], [4.551273, 4.045389, 36.899106], [4.545484, 4.059671, 45.237015], [5.378377, 5.688405, 22.538246], [5.406056, 5.690525, 30.863712], [5.407083, 5.686109, 39.210296], [5.388517, 5.693591, 47.557499], [3.188617, 2.831766, 30.863584], [3.186305, 2.832109, 39.210296], [3.218309, 2.854815, 47.568925], [0.013322, 0.027243, 24.61362], [0.015694, 0.017724, 32.945196], [0.018388, 0.019657, 41.300089], [2.881015, 2.868188, 24.612431], [2.869694, 2.871724, 32.945196], [2.869553, 2.872451, 41.300057], [2.846363, 2.825518, 0.005382], [0.020361, 0.0203, 28.778308], [0.015694, 0.017724, 37.12193], [0.012791, 0.026756, 45.476068], [2.869484, 2.873113, 28.778251], [2.869694, 2.871724, 37.12193], [2.88045, 2.867671, 45.478318], [2.871115, 5.642195, 26.703524], [2.860112, 5.640734, 35.033563], [2.864698, 5.636657, 43.380862], [0.022437, 2.800401, 26.702678], [0.025276, 2.786734, 35.033563], [0.023164, 2.798038, 43.382443], [2.86072, 0.056105, 22.524789], [2.881149, 0.102881, 30.865355], [2.879276, 0.102714, 39.210296], [2.860687, 0.048533, 47.572144], [5.71681, 2.956477, 30.864261], [5.714112, 2.956714, 39.210296], [5.738764, 2.974803, 47.525765]]}}, "run_times": ["r²SCAN relaxation of a strained layer in the DFT code, 4 runs (20 atoms): 52 to 138 s each on 16 vCPUs (Intel Xeon).", "r²SCAN bands and permittivity of a strained layer in the DFT code, 2 runs (20 atoms): 156 to 160 s each on 16 vCPUs (Intel Xeon).", "r²SCAN, HSE06, dielectric-dependent hybrid and spin–orbit levels of a strained layer in the DFT code, 2 runs (20 atoms): 146 to 320 s each on 16 vCPUs (AMD EPYC, Intel Xeon).", "r²SCAN relaxation of the superlattice (120 atoms): 446 s on 16 vCPUs (Intel Xeon)."]}